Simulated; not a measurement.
{"formula": "ZnTiNb2O8", "space_group": "P2", "property": "electric field gradients and quadrupole couplings", "method": {"name": "r²SCAN", "program": "dft", "known_error": "In our tests on 74 crystals, 83 quadrupole couplings of various elements lay typically 10% from the measured ones, and within 25% four times in five, though small ones can be far off."}, "notes": ["The gradients are for atoms at rest. Vzz is the tensor's principal value of largest size. A coupling is the size of eQVzz/h, for the isotope's tabulated quadrupole moment Q (Stone, IAEA, INDC(NDS)-0833, 2021). A site's number counts its element's sites in the structure's order.", "The remaining notes are on the crystal's structure and ground state.", "The gap in r²SCAN is typically 20 to 30% too narrow, by our tests."], "caution": "Some of these results are doubtful; see the notes after them.", "structure": {"cell": {"a": 4.699, "b": 5.687, "c": 4.958, "beta": 91.54}, "sites": [["Zn", "1a", 0, 0, 0], ["Ti", "1c", 0.5, 0.4727, 0], ["Nb", "1b", 0, 0.6172, 0.5], ["Nb", "1d", 0.5, 0.1098, 0.5], ["O", "2e", 0.2255, 0.9125, 0.3399], ["O", "2e", 0.2428, 0.6777, 0.8198], ["O", "2e", 0.2627, 0.4213, 0.3197], ["O", "2e", 0.291, 0.2021, 0.8141]], "relaxed_in": "r²SCAN", "starting_structure": "a calculated one from the Materials Project"}, "values": {"sites": {"Zn": {"Vzz_1e21_V_per_m2": 3.92, "asymmetry": 0.38, "isotope": "67Zn", "quadrupole_coupling_size_MHz": 11.6, "highest_NQR_line_MHz": 3.38}, "Ti": {"Vzz_1e21_V_per_m2": -3.58, "asymmetry": 0.6, "isotope": "49Ti", "quadrupole_coupling_size_MHz": 21.4, "highest_NQR_line_MHz": 4.41}, "Nb1": {"Vzz_1e21_V_per_m2": 10.8, "asymmetry": 0.42, "Vzz_axis": "along b", "isotope": "93Nb", "quadrupole_coupling_size_MHz": 83.9, "highest_NQR_line_MHz": 13.8}, "Nb2": {"Vzz_1e21_V_per_m2": -11.8, "asymmetry": 0.81, "Vzz_axis": "at 82° to its shortest bond (to O)", "isotope": "93Nb", "quadrupole_coupling_size_MHz": 91.0, "highest_NQR_line_MHz": 14.3}, "O1": {"Vzz_1e21_V_per_m2": -3.19, "asymmetry": 0.45, "isotope": "17O", "quadrupole_coupling_size_MHz": 1.97, "highest_NQR_line_MHz": 0.571}, "O2": {"Vzz_1e21_V_per_m2": -2.53, "asymmetry": 0.81, "isotope": "17O", "quadrupole_coupling_size_MHz": 1.56, "highest_NQR_line_MHz": 0.427}, "O3": {"Vzz_1e21_V_per_m2": -2.17, "asymmetry": 0.73, "isotope": "17O", "quadrupole_coupling_size_MHz": 1.34, "highest_NQR_line_MHz": 0.371}, "O4": {"Vzz_1e21_V_per_m2": -4.33, "asymmetry": 0.96, "isotope": "17O", "quadrupole_coupling_size_MHz": 2.68, "highest_NQR_line_MHz": 0.715}}}, "ground_state": {"method": "r²SCAN", "program": "dft", "energy_above_hull_meV_per_atom": 23, "magnetic_order": "none"}, "notes_on_the_results": {"notes": ["By Löwdin's projections, Nb1's d orbitals hold 2.97 electrons, and dxy + dx²−y² − (dxz + dyz)/2 − dz² is +0.09, with z along the axis of Vzz; Nb2's d orbitals hold 3.03 electrons, and dxy + dx²−y² − (dxz + dyz)/2 − dz² is −0.07, with z along the axis of Vzz. These counts move charge from anions to cations, so they compare only between sites with like neighbours, and to about 0.03 electron. A positive imbalance makes Vzz more positive, but uneven p orbitals, which aren't counted, often outweigh it.", "Where the asymmetry is near 1, Vzz's sign and axis say little."]}, "run_times": {"this_property": ["r²SCAN single point with electric field gradients (12 atoms, 300 k-points): 21 s on 4 vCPUs (AMD EPYC).", "r²SCAN single point (12 atoms, 300 k-points): 39 s on 4 vCPUs (AMD EPYC).", "Together these used 4.0 vCPU-minutes."]}}